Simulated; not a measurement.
{"formula": "RbKS", "space_group": "Pnma", "property": "point defect", "of": {"defect": "P on S's site"}, "method": {"name": "r²SCAN+rVV10 supercell at one k-point, searched from several starting structures in PBEsol, corrected for its size, and set against HSE06's band edges", "program": "VASP 6.6.1, with our DFT code for the band edges and the permittivity, and pydefect 0.10.1 for the correction", "known_error": "Twenty-four acceptors' levels were 0.26 eV from measured ones on average, and mostly too deep; formation energies were 0.5 eV off for Schottky and Frenkel pairs, nearly all in halides, and a like calculation of neutral oxygen vacancies was 0.8 eV off."}, "notes": ["Charges from +3 to −1 were calculated, in a supercell of 48 atoms whose images lie 12.4 Å apart. There, at one mean-value k-point, away from Γ, VASP relaxed 20 defect structures with PBEsol, and then, with r²SCAN+rVV10, the best at each charge that the defect held. A relaxation stops, often at its first step in the second functional, once it is predicted to gain under 4 meV more in the first or 8 meV in the second, and that gain is counted. One that runs out of steps may have up to 50 meV left. The size correction (after Kumagai and Oba) uses a static permittivity of 7.3 to 8.0 by axis.", "The remaining notes are on the crystal's structure and ground state.", "The gap in r²SCAN+rVV10 is typically 20 to 30% too narrow, by our tests."], "caution": "The crystal's structure or ground state is in some doubt; see the notes after the results.", "values": {"host_band_gap_eV": 3.41, "stable_charges": null, "transition_levels": [{"charges": "+2/+1", "above_valence_band_eV": null, "below_conduction_band_eV": null}, {"charges": "+1/0", "above_valence_band_eV": 0.65, "below_conduction_band_eV": 2.76}, {"charges": "0/-1", "above_valence_band_eV": 2.12, "below_conduction_band_eV": 1.29}], "formation_energy_with_fermi_level_at_valence_band_top_eV": {"+3": null, "+2": null, "+1": 0.2, "0": 0.86, "-1": 2.98}, "formation_energy_with_fermi_level_in_mid_gap_eV": 0.86, "growth_for_these_energies": {"favours_the_defect": "most", "chemical_potentials_from_elements_at_0_K_eV": {"P": -1.09, "S": -3.63}, "in_equilibrium_with": ["solid K₃P from the Materials Project", "solid Rb₅P₄ (structure by analogy)", "solid Rb₂KP (structure by analogy)"]}, "unpaired_electrons": {"+2": null, "+1": 2, "0": 1, "-1": 0}, "capture_of_a_carrier": {"charge_before": -1, "captures": "hole", "zero_phonon_line_eV": 2.12, "relaxation_energy_eV": 0.51, "mean_phonon_energy_meV": 19, "huang_rhys_factor": null, "classical_barrier_to_nonradiative_capture_eV": null, "emission_peak_if_radiative_eV": 1.61, "emission_width_at_300_K_eV": 0.39}}, "structure": {"cell": {"a": 8.135, "b": 4.977, "c": 9.38}, "sites": [["Rb", "4c", 0.0209, 0.25, 0.1821], ["K", "4c", 0.1502, 0.25, 0.576], ["S", "4c", 0.2635, 0.25, 0.8923]], "relaxed_in": "r²SCAN+rVV10", "starting_structure": "a calculated one from the Materials Project"}, "ground_state": {"method": "r²SCAN+rVV10", "program": "our DFT code", "energy_above_hull_meV_per_atom": 0, "magnetic_order": "none"}, "notes_on_the_results": {"notes": ["Aligned by the mean electrostatic potential, HSE06's valence-band top lies 0.42 eV below r²SCAN+rVV10's, and its conduction-band bottom 0.11 eV above r²SCAN+rVV10's, whose gap is 2.88 eV with the supercell's settings. Unless it is said below, a deep level stays put while those edges move, so its depth changes by that edge's shift.", "At a charge of −1, it has 4 K at 3.15 to 3.20 Å and 5 Rb at 3.37 to 3.55 Å, where S had 4 K at 3.11 to 3.16 Å and 5 Rb at 3.36 to 3.63 Å. At a charge of 0, with one unpaired electron and 73% of the atoms' spin on one P, it has 4 K at 3.19 to 3.21 Å and 5 Rb at 3.45 to 3.64 Å, where S had 4 K at 3.11 to 3.16 Å and 5 Rb at 3.36 to 3.63 Å. At a charge of +1, with two unpaired electrons and 72% of the atoms' spin on one P, it has 4 K at 3.24 to 3.32 Å and 5 Rb at 3.55 to 3.72 Å, where S had 4 K at 3.11 to 3.16 Å and 5 Rb at 3.36 to 3.63 Å. At a charge of +2, with one unpaired electron and 61% of the atoms' spin on one P, it has 1 S at 2.14 Å, 2 K at 3.14 Å and 2 Rb at 3.31 Å, where S had 4 K at 3.11 to 3.16 Å and 5 Rb at 3.36 to 3.63 Å (of which 3 Rb are now 4.53 to 4.73 Å away and 2 K are now 3.36 to 3.43 Å away), and lies 1.5 Å off the site, and one S atom has moved 1.3 Å towards the defect's site.", "At a charge of −1 the defect can capture a hole from the valence-band top, which frees 2.12 eV. The atoms then move, by 3.5 amu^½ Å in mass-weighted distance, and give 0.51 eV to phonons, so the emission peaks at 1.61 eV. Of that relaxation, 0.31 eV is the correction for the cell's size, mostly for the ions' polarisation beyond it. The motion and its forces are only those within the cell. By the forces that set off that motion, the phonons' mean energy is 19 meV. That makes the band 0.23 eV wide at half its height in the cold, and 0.39 eV at 300 K. The classical barrier to capture and the Huang–Rhys factor are too sensitive to the small forces that were left on the initial structure to be given. Any error in HSE06's gap passes into these energies. Stiff modes rule the phonons' mean energy, so a Huang–Rhys factor made from it would be a lower bound. The hole is taken from its band's edge, though by this method it first traps itself in this crystal, by 0.30 eV, which would lower the zero-phonon line by as much. In our tests in GaN, this method's emission peaks were 0.15 to 0.9 eV too low.", "Where this defect's charge is +3 or +2, an atom has left its site, or a carrier lies some way off, so the defect has no clear centre. The size correction's point charge is then put at whichever of several places, among the defect's parts, makes the correction largest. One point charge describes so extended a defect only roughly, so those energies and their levels are less sure.", "With the Fermi level near enough to the valence-band top, or less than 0.43 eV below the conduction-band bottom, its energy is below zero, so it would form until it had pushed the Fermi level back.", "The size correction reaches 2.2 eV, so the energy at a charge of +3 is less sure. The charge +1 came out stable by no more than this method's error, so it may not be stable at all. Each charge's spin was chosen at a k-point that splits degenerate levels, and in PBEsol unless another came close there, so a higher one may be the true one. Only the nearest neighbours are listed, so longer bonds may be left out. HSE06 often makes so wide a gap too narrow, by a few tenths of an eV or, in the widest, by over 2 eV, so levels may lie further from one edge or both than is given, and one just inside the true gap may be missed. The edges' error also passes into the formation energies of charged states, and of those with a shallow or localised carrier.", "With two or more holes, this defect may have a lower structure than the search found, since the atoms around it can then bond or move in more ways than were tried. So the values that this is likeliest to change aren't given, and the others are for the structures that were found.", "The remaining notes are on the crystal's structure and ground state.", "Learned potentials relaxed some other structures of this formula and put them higher, and DFT didn't calculate them, so one may still be lower."]}, "run_times": {"this_property": ["Our DFT code, r²SCAN single point, 2 runs (12 atoms): 12 s (24 k-points) and 26 s (108 k-points) on 4 vCPUs (AMD EPYC).", "Our DFT code, r²SCAN single point with band energies (12 atoms, 24 k-points, bands at 54 k-points): 8 s on 16 vCPUs (AMD EPYC).", "Our DFT code, r²SCAN single point with band energies (12 atoms, 24 k-points, bands at 4 k-points): 13 s on 4 vCPUs (AMD EPYC).", "Our DFT code, HSE06 single point (12 atoms, 45 k-points): 69 s on 16 vCPUs (AMD EPYC).", "Our DFT code, r²SCAN single point with band energies (12 atoms, 54 k-points, bands at 4 k-points): 10 s on 4 vCPUs (AMD EPYC).", "Our DFT code, r²SCAN DFPT Γ-point phonons, permittivity and Born charges with their ground state (12 atoms, 54 k-points, further k-points of its own for the field's response): 37 s on 16 vCPUs (AMD EPYC).", "pydefect, finite-size charge corrections, 23 runs: 2 to 4 s each on 4 vCPUs, summing to 55 s.", "Its runs, timed or not, include those on the perfect crystal, and any on an element, but not those behind its hull of competing phases."]}}